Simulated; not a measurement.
{"formula": "Rb2Mn3Se4", "space_group": "Ibam", "property": "phonon spectrum", "method": {"name": "harmonic phonons by finite displacements in r²SCAN+rVV10", "program": "The DFT code for the forces and phonopy 4.13 for the interpolation, with our own scripts for the force constants and sums", "known_error": "In our tests of r²SCAN on magnetic insulators, mostly with a U, the highest optical frequency at Γ, without any longitudinal shift, was typically 1% from the measured one and at worst 35% (17 crystals), and the entropy, which lacks the spins' part, up to 22% too low (4)."}, "notes": ["The force constants are from frozen waves at 5 distinct wavevectors, on a superlattice that is at least 11 Å across.", "The LO–TO splitting is from Born charges and ε∞ found by perturbation theory with PBEsol+U, on the crystal as relaxed in PBEsol+U, with a U of 3.9 eV on Mn, so the longitudinal modes and the highest frequency are less sure than the rest.", "The optical frequencies at Γ are without the shift of the longitudinal modes.", "The sums over the modes are given whether or not the crystal survives to each temperature, and leave out anharmonicity, thermal expansion and the spins' part.", "An instability between the calculated wavevectors could be missed, as could a weak one to a uniform strain.", "The Debye temperature is that of a Debye spectrum with the same mean frequency, and can lie far from the usual one, which rests on the sound waves.", "The dispersion's lines are in the reciprocal axes of the conventional cell, and run from Γ up to the wave that doubles the primitive cell. A point with * is interpolated, which is least sure for the lowest branches, and can make a real mode imaginary. At ζ = 0 the longitudinal modes have their shift for that direction.", "Wavevectors q are in the reciprocal axes of the conventional cell.", "The remaining notes are on the crystal's structure and ground state.", "Without a U, the gap in r²SCAN+rVV10 of a compound with moments on an open d shell can be several times too narrow.", "r²SCAN+rVV10 can choose the wrong magnetic order, or give one to a crystal that really has none."], "values": {"has_imaginary_modes": false, "highest_frequency_cm-1": 263, "optical_frequencies_at_gamma_cm-1": [52, 53, 54, 56, 57, 61, 64, 64, 66, 73, 74, 77, 78, 78, 82, 82, 82, 86, 86, 88, 88, 94, 95, 105, 107, 118, 120, 127, 143, 157, 170, 174, 178, 180, 182, 183, 185, 190, 191, 208, 212, 213, 214, 218, 233, 234, 241, 244, 244, 251, 254], "highest_longitudinal_frequency_at_gamma_cm-1": 263, "frequencies_at_zone_boundary_cm-1": {"q = (0, 1/2, 1/2)": [31, 31, 35, 35, 55, 55, 61, 61, 65, 65, 66, 66, 72, 72, 74, 74, 77, 77, 82, 82, 84, 84, 88, 88, 92, 92, 107, 107, 123, 123, 132, 132, 165, 165, 176, 176, 181, 181, 187, 187, 188, 188, 211, 211, 216, 216, 229, 229, 238, 238, 245, 245, 256, 256], "q = (0, 0, 1)": [33, 36, 44, 46, 50, 54, 55, 61, 62, 67, 69, 72, 73, 73, 74, 75, 77, 78, 79, 80, 80, 84, 85, 91, 93, 96, 99, 107, 121, 124, 125, 142, 157, 174, 175, 178, 180, 182, 183, 185, 190, 191, 209, 211, 213, 214, 218, 236, 238, 240, 243, 248, 249, 262], "q = (1/2, 1/2, 0)": [41, 45, 52, 54, 55, 57, 58, 59, 62, 64, 65, 67, 69, 72, 72, 75, 78, 79, 81, 82, 84, 87, 89, 91, 91, 92, 94, 96, 111, 115, 152, 153, 158, 160, 168, 170, 185, 185, 190, 191, 197, 197, 207, 208, 220, 220, 232, 235, 238, 239, 239, 241, 244, 245], "q = (1/2, 0, 1/2)": [49, 49, 51, 51, 56, 56, 59, 59, 65, 65, 66, 66, 70, 70, 71, 71, 75, 75, 79, 79, 84, 84, 90, 90, 92, 92, 100, 100, 114, 114, 150, 150, 164, 164, 166, 166, 186, 186, 189, 189, 201, 201, 204, 204, 221, 221, 234, 234, 236, 236, 241, 241, 245, 245]}, "dispersion_cm-1": {"(ζ, 0, 0)": {"ζ = 0": [0, 0, 0, 52, 53, 54, 56, 57, 61, 64, 65, 73, 73, 74, 77, 78, 78, 82, 82, 84, 86, 86, 87, 88, 94, 96, 105, 107, 118, 121, 127, 143, 157, 170, 174, 178, 179, 182, 184, 185, 190, 191, 208, 212, 214, 218, 233, 234, 241, 243, 244, 248, 251, 254], "ζ = 1/2*": [48, 50, 51, 54, 56, 56, 57, 58, 63, 65, 66, 66, 68, 71, 72, 72, 73, 76, 77, 80, 85, 85, 87, 91, 91, 94, 96, 102, 112, 115, 148, 150, 163, 164, 165, 168, 186, 186, 189, 189, 201, 201, 203, 204, 221, 221, 233, 233, 238, 238, 239, 240, 244, 245], "ζ = 1": [33, 36, 44, 46, 50, 54, 55, 61, 62, 67, 69, 72, 73, 73, 74, 75, 77, 78, 79, 80, 80, 84, 85, 91, 93, 96, 99, 107, 121, 124, 125, 142, 157, 174, 175, 178, 180, 182, 183, 185, 190, 191, 209, 211, 213, 214, 218, 236, 238, 240, 243, 248, 249, 262]}, "(0, ζ, 0)": {"ζ = 0": [0, 0, 0, 52, 53, 54, 56, 57, 61, 64, 65, 66, 73, 77, 78, 78, 80, 82, 82, 82, 86, 86, 87, 88, 94, 95, 105, 107, 118, 121, 127, 144, 157, 170, 174, 178, 179, 182, 183, 185, 190, 191, 208, 213, 214, 218, 233, 234, 240, 244, 244, 246, 251, 254], "ζ = 1/2*": [26, 28, 43, 46, 47, 48, 55, 63, 65, 66, 68, 70, 72, 72, 74, 77, 77, 79, 79, 80, 82, 86, 87, 89, 89, 93, 105, 109, 121, 124, 131, 133, 164, 166, 175, 177, 181, 181, 187, 188, 188, 188, 211, 212, 215, 216, 223, 236, 240, 242, 244, 247, 250, 258], "ζ = 1": [33, 36, 44, 46, 50, 54, 55, 61, 62, 67, 69, 72, 73, 73, 74, 75, 77, 78, 79, 80, 80, 84, 85, 91, 93, 96, 99, 107, 121, 124, 125, 142, 157, 174, 175, 178, 180, 182, 183, 185, 190, 191, 209, 211, 213, 214, 218, 236, 238, 240, 243, 248, 249, 262]}, "(0, 0, ζ)": {"ζ = 0": [0, 0, 0, 52, 53, 54, 56, 57, 61, 64, 65, 66, 73, 74, 77, 78, 78, 82, 82, 82, 86, 87, 88, 94, 95, 105, 107, 108, 118, 121, 127, 143, 157, 170, 174, 178, 179, 182, 183, 185, 190, 191, 208, 212, 213, 214, 218, 233, 234, 241, 244, 244, 254, 263], "ζ = 1/2*": [20, 21, 37, 48, 49, 53, 57, 60, 62, 64, 66, 68, 71, 74, 75, 78, 78, 79, 81, 82, 85, 86, 87, 92, 94, 102, 102, 107, 120, 122, 126, 142, 157, 172, 174, 178, 180, 182, 183, 185, 190, 191, 209, 212, 213, 214, 218, 235, 237, 237, 242, 247, 252, 263], "ζ = 1": [33, 36, 44, 46, 50, 54, 55, 61, 62, 67, 69, 72, 73, 73, 74, 75, 77, 78, 79, 80, 80, 84, 85, 91, 93, 96, 99, 107, 121, 124, 125, 142, 157, 174, 175, 178, 180, 182, 183, 185, 190, 191, 209, 211, 213, 214, 218, 236, 238, 240, 243, 248, 249, 262]}}, "density_of_states": {"bin_width_cm-1": 20, "percent_of_modes": [0, 3, 10, 22, 14, 6, 2, 3, 7, 11, 7, 8, 8, 0]}, "mean_frequency_cm-1": 131, "mean_frequency_by_element_cm-1": {"Rb": 70, "Mn": 171, "Se": 132}, "debye_temperature_of_the_mean_frequency_K": 252, "widest_gap_cm-1": 0, "zero_point_energy_meV_per_atom": 24.4, "vibrational_free_energy_meV_per_atom": {"50 K": 23, "100 K": 17, "200 K": -9, "298 K": -46, "600 K": -203, "1000 K": -471}, "vibrational_entropy_J_per_K_mol_atoms": {"50 K": 6.8, "100 K": 16.9, "200 K": 31.4, "298 K": 40.7, "600 K": 57.8, "1000 K": 70.4}, "isochoric_heat_capacity_J_per_K_mol_atoms": {"50 K": 10.9, "100 K": 18.3, "200 K": 22.8, "298 K": 23.9, "600 K": 24.7, "1000 K": 24.8}, "isochoric_specific_heat_at_298_K_J_per_g_K": 0.33, "mean_on_site_force_constant_N_per_m": {"Rb": 26, "Mn": 110, "Se": 100}, "rms_displacement_along_one_axis_at_298_K_Å": {"Rb": 0.148, "Mn": 0.118, "Se": 0.12}, "rms_displacement_along_one_axis_at_0_K_Å": {"Rb": 0.055, "Mn": 0.049, "Se": 0.047}, "rms_displacement_by_axis_at_298_K_Å": {"Rb": {"a": 0.151, "b": 0.144, "c": 0.148}, "Mn": {"a": 0.114, "b": 0.117, "c": 0.123}, "Se": {"a": 0.119, "b": 0.12, "c": 0.12}}}, "structure": {"cell": {"a": 5.946, "b": 11.679, "c": 14.033}, "sites": [["Rb", "8j", 0.2346, 0.3782, 0], ["Mn", "4a", 0, 0, 0.25], ["Mn", "8g", 0, 0.2601, 0.25], ["Se", "16k", 0.2309, 0.1308, 0.1451]], "relaxed_in": "r²SCAN+rVV10", "starting_structure": "a calculated one from the Materials Project"}, "ground_state": {"method": "r²SCAN+rVV10", "program": "dft", "energy_above_hull_meV_per_atom": 0, "magnetic_order": "antiferromagnetic"}, "notes_on_the_results": {"notes": ["The zone's boundary is listed only where a wave doubles the cell. The softest mode there has 50% of its kinetic energy on Se, 28% on Rb and 21% on Mn.", "The spectrum has no gap wider than 6 cm⁻¹.", "The forces are those of its calculated antiferromagnetic order at 0 K."]}, "run_times": {"this_property": ["r²SCAN+rVV10 single point, 68 runs (spin-polarised): from 37 s (18 atoms, 64 k-points) to 2.3 min (36 atoms, 32 k-points) on 16 vCPUs, summing to 99 min.", "PBEsol+U single point, 2 runs (18 atoms, spin-polarised): 27 s (24 k-points) and 66 s (80 k-points) on 4 vCPUs (AMD EPYC).", "PBEsol+U relaxation (18 atoms, 24 k-points, spin-polarised, 5 steps): 19 s on 16 vCPUs (AMD EPYC).", "PBEsol+U single point with band energies, 3 runs (18 atoms, 80 k-points, spin-polarised): from 27 s (bands at 11 k-points) to 52 s (bands at 58 k-points) on 16 vCPUs, summing to 1.8 min.", "PBEsol+U DFPT permittivity and Born charges with their ground state (18 atoms, 45 k-points, further k-points of its own for the field's response, spin-polarised): 2.1 min on 16 vCPUs (AMD EPYC).", "phonopy, phonon spectrum and thermal properties from given force constants (18 atoms): 4 s on 4 vCPUs (AMD EPYC).", "phonopy, phonon density of states from given force constants (18 atoms): 3 s on 4 vCPUs (AMD EPYC).", "phonopy, phonon dispersion from given force constants (18 atoms): 2 s on 4 vCPUs (AMD EPYC).", "Together these used 28 vCPU-hours."]}}